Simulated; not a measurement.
{"formula": "CaYAuSi3", "space_group": "Fmmm", "property": "relaxed structure and formation energy", "method": {"name": "r²SCAN", "program": "our DFT code", "known_error": "On alloys and other crystals with few anions or none in our tests, it missed measured formation enthalpies by 0.05 eV per atom and volumes by 1.5% on average. Its competing phases and elements may have used one too. Put on one zero, their energies agreed within 0.13 meV per atom in nine of ten, but about one magnetic run in fifty ended in another state."}, "notes": ["A learned potential took the relaxation's first steps, and DFT finished it. No distortion of lower symmetry was looked for, except any that an order of spins or orbitals brings, so the crystal may be unstable against one.", "The values with spin–orbit coupling rest on a further run, with no atom moved. All the others leave it out. In our tests on six compounds, our DFT code and VASP differed by 0.01 eV per atom on average in the coupling's effect on the formation energy.", "The hull is built from a list of measured and predicted phases of these elements, in the same method. Most of those were relaxed by a learned potential and then loosely by DFT, which in a few left the potential's cell as it was.", "In our tests the cohesive energies of 22 transition metals missed by 0.4 eV per atom on average, and a compound carries its elements' errors in proportion.", "The states at the Fermi level are averaged over about 0.1 eV.", "A label such as Si1 counts that element's sites, in the structure's order.", "Our list of phases has no other structure of this formula, so none was compared."], "structure": {"cell": {"a": 8.166, "b": 8.392, "c": 14.245}, "sites": [["Ca", "8f", 0.25, 0.25, 0.25], ["Y", "8h", 0, 0.2434, 0], ["Au", "8i", 0, 0, 0.3328], ["Si", "8i", 0, 0, 0.1624], ["Si", "16n", 0.247, 0, 0.081]], "relaxed_in": "r²SCAN", "before_relaxation": {"source": "a calculated one from the Open Quantum Materials Database", "space_group": "Fmmm", "cell": {"a": 8.201, "b": 8.358, "c": 14.355}, "sites": [["Ca", "8f", 0.25, 0.25, 0.25], ["Y", "8h", 0, 0.2423, 0], ["Au", "8i", 0, 0, 0.3326], ["Si", "8i", 0, 0, 0.1621], ["Si", "16n", 0.2466, 0, 0.0807]]}}, "values": {"formation_energy_eV_per_atom": -0.763, "energy_above_hull_meV_per_atom": 5, "cohesive_energy_eV_per_atom": 4.7, "band_gap_eV": 0.0, "states_at_fermi_level_per_eV_per_atom": 0.38, "unenhanced_sommerfeld_coefficient_mJ_per_K2_per_mol_of_atoms": 0.89, "density_g_per_cm3": 5.58, "volume_Å3_per_atom": 20.34, "magnetic_order": "none", "formation_energy_with_spin_orbit_eV_per_atom": -0.778, "band_gap_with_spin_orbit_eV": 0.0, "states_at_fermi_level_with_spin_orbit_per_eV_per_atom": 0.38, "dimensions_of_bonding": 3, "is_polar": false, "nearest_neighbours_Å": {"Si–Si": 2.31, "Au–Si": 2.4, "Y–Si": 3.09, "Ca–Au": 3.16}, "neighbours": {"Ca": "4 Au at 3.16 Å and 8 Si (4 at 3.18 and 4 at 3.19 Å)", "Y": "10 Si (6 at 3.09 and 4 at 3.20 Å) and 2 Au at 3.21 Å", "Au": "3 Si (2 at 2.40 and 1 at 2.43 Å), 4 Ca at 3.16 Å and 2 Y at 3.21 Å", "Si1": "2 Si at 2.33 Å, 1 Au at 2.43 Å, 2 Y at 3.09 Å and 4 Ca at 3.18 Å", "Si2": "2 Si at 2.31 and 2.33 Å, 1 Au at 2.40 Å, 4 Y (2 at 3.09 and 2 at 3.20 Å) and 2 Ca at 3.19 Å"}, "lowest_mixture_of_other_formulas": [{"formula": "Ca2AuSi3", "space_group": "Fmmm", "share_of_atoms": 0.5, "formation_energy_eV_per_atom": -0.688, "structure_is_by_analogy": true}, {"formula": "Y2AuSi3", "space_group": "Fmmm", "share_of_atoms": 0.5, "formation_energy_eV_per_atom": -0.846, "structure_is_from": "OQMD"}], "energy_above_that_mixture_meV_per_atom": 5}, "notes_on_the_results": {"notes": ["The formation energy is relative to fcc Ca, hcp Y (ferromagnetic in r²SCAN, unlike the real metal; the moments lower it by about 40 meV per atom), fcc Au and diamond Si.", "No lower state came from starting with parallel or opposed spins."]}, "run_times": {"relaxation_and_ground_state": ["The learned potential PET-MAD, first guess at the structure, which DFT may not use (12 atoms): 12 s on 4 vCPUs (AMD EPYC).", "Our DFT code, r²SCAN single point, 7 runs (12 atoms): from 14 s (144 k-points, light settings) to 28 s (360 k-points) on 4 vCPUs (AMD EPYC), summing to 2.3 min.", "Our DFT code, r²SCAN single point, 4 runs (24 atoms, 72 k-points, spin-polarised, light settings): 13 to 17 s each on 16 vCPUs (AMD EPYC), summing to 58 s.", "Our DFT code, r²SCAN relaxation (12 atoms, 189 k-points, 5 steps): 13 s on 16 vCPUs (AMD EPYC).", "Our DFT code, r²SCAN single point with band energies (12 atoms, 192 k-points, bands at 160 k-points): 14 s on 16 vCPUs (AMD EPYC).", "Our DFT code, r²SCAN single point with density of states (12 atoms, 75 k-points, 600-point k-mesh for the density of states): 7 s on 16 vCPUs (AMD EPYC).", "Our DFT code, r²SCAN+SOC single point with density of states (12 atoms, 75 k-points, 600-point k-mesh for the density of states): 26 s on 16 vCPUs (AMD EPYC).", "Together these used 41 vCPU-minutes."]}}